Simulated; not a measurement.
{"formula": "Tl2PrPmSe4", "space_group": "P2/m", "property": "band gap", "method": {"name": "HSE06, without phonons or spin–orbit coupling, but for the values that name the coupling", "program": "our DFT code", "known_error": "In our tests on six semiconductors with 4f electrons in the core, HSE06's gap was narrower than the measured one, mostly an edge of absorption, by 0.35 eV on average and by up to 0.6."}, "notes": ["Real 4f levels can lie within the gap, and absorb light below it.", "Coordinates of k are in the reciprocal axes of the conventional cell.", "The remaining notes are on the crystal's structure and ground state.", "Pr and Pm are calculated as trivalent, with their 4f electrons held in the core, so those moments and levels are left out. Their PAW files are pslibrary's, regenerated with an added f projector that was set by agreement with VASP.", "The ground state's values with spin–orbit coupling are our DFT code's without it, plus the changes that VASP finds in r²SCAN, since our DFT code can't add it with our PAW files that hold 4f electrons in the core."], "structure": {"cell": {"a": 7.413, "b": 4.279, "c": 8.054, "beta": 107.86}, "sites": [["Tl", "1a", 0, 0, 0], ["Tl", "1e", 0.5, 0.5, 0], ["Pr", "1f", 0, 0.5, 0.5], ["Pm", "1g", 0.5, 0, 0.5], ["Se", "2m", 0.2416, 0, 0.7146], ["Se", "2n", 0.2658, 0.5, 0.2871]], "relaxed_in": "r²SCAN+rVV10", "starting_structure": "a calculated one from the Alexandria database"}, "values": {"band_gap_eV": 1.61, "gap_type": "indirect", "valence_top_at": "zone-boundary point k = (0, 0, 0.5)", "conduction_bottom_at": "zone-boundary point k = (0.5, 0.5, −0.5)", "least_direct_gap_eV": 1.76, "least_direct_gap_at": "zone-boundary point k = (0, 0, 0.5)", "band_gap_with_spin_orbit_eV": 1.58, "least_direct_gap_with_spin_orbit_eV": 1.72}, "ground_state": {"method": "r²SCAN+rVV10", "program": "our DFT code", "energy_above_hull_meV_per_atom": 1, "band_gap_eV": 1.3, "band_gap_with_spin_orbit_eV": 1.26, "magnetic_order_without_4f_moments": "none"}, "notes_on_the_results": {"notes": ["The gap with spin–orbit coupling is HSE06's, less the 0.03 eV that the coupling takes from the gap in VASP's r²SCAN on this structure. That is only an estimate. The least direct gap with it is estimated in the same way. The coupling can't be added in our DFT code, since our PAW files with 4f electrons in the core are only scalar-relativistic."]}, "run_times": {"this_property": ["Our DFT code, HSE06 single point with band energies (8 atoms, 72 k-points, bands at 4 k-points): 3.5 min on 16 vCPUs (Intel Xeon)."]}}